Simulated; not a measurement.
{"formula": "C8H6CdClN3O3S", "space_group": "P2_1", "property": "Pockels effect", "method": {"name": "r²SCAN perturbation theory for χ⁽²⁾, the Raman tensors and the Born charges, and r²SCAN+rVV10 finite displacements for the vibrations at Γ, in a clamped cell at 0 K and at low optical frequency", "program": "The DFT code, with our own scripts for combining those by Veithen, Gonze and Ghosez's formula", "known_error": "In our tests on ten bulk crystals with gaps over 1.5 eV in r²SCAN, a main entry was typically 16% from the measured one and 0.6 to 1.3 times it, but three or four times off against films of AlN and GaN, and other entries were rougher."}, "notes": ["r is in Voigt's notation, with x along a, y along b and z normal to both. Symmetry gives the entries that aren't listed, and all change sign in the inverted crystal.", "Each largest value is over all polarisations of the light and directions of the field. The field's sense, which isn't given, is the one that makes r positive, and its parts' signs follow that.", "A field E changes the refractive index n by −n³rE/2.", "The groups that contain hydrogen are held in one orientation here. In a real crystal such groups often turn or are disordered, which can average their share of the effect away.", "The electrons' and the ions' parts are given for the six largest entries only.", "The remaining notes are on the crystal's structure and ground state.", "The gap in r²SCAN+rVV10 is typically 20 to 30% too narrow, by our tests."], "values": {"largest_r_pm_per_V": 0.82, "largest_n3r_pm_per_V": 3.64, "largest_n3r_over_the_permittivity_along_the_field_pm_per_V": 0.87, "of_the_largest_r": {"light_polarised": "at θ = 60° from z and φ = 128° from x", "field": "at θ = 82° from z and φ = 16° from x", "electrons_part_pm_per_V": 0.06, "ions_part_pm_per_V": 0.77, "clamped_permittivity_along_the_field": 4.24, "vibrations_that_give_most": [{"frequency_cm-1": 135, "part_pm_per_V": -0.39, "kinetic_energy": "40% on C, 19% on N, 14% on O and 12% on Cd"}, {"frequency_cm-1": 78, "part_pm_per_V": 0.34, "kinetic_energy": "57% on C, 16% on O and 11% on N"}]}, "of_the_largest_n3r_over_the_permittivity": {"light_polarised": "at θ = 60° from z and φ = 128° from x", "field": "at θ = 90° from z and φ = −168° from x", "refractive_index": 1.642, "r_pm_per_V": 0.81, "electrons_part_pm_per_V": 0.05, "ions_part_pm_per_V": 0.77, "clamped_permittivity_along_the_field": 4.13, "vibrations_that_give_most": [{"frequency_cm-1": 135, "part_pm_per_V": -0.4, "kinetic_energy": "40% on C, 19% on N, 14% on O and 12% on Cd"}, {"frequency_cm-1": 78, "part_pm_per_V": 0.35, "kinetic_energy": "57% on C, 16% on O and 11% on N"}]}, "r_pm_per_V": {"r41": -0.56, "r61": 0.55, "r12": -0.43, "r43": -0.23, "r52": 0.2, "r63": -0.06, "r32": 0.02, "r22": 0.01}, "electrons_parts_pm_per_V": {"r41": -0.06, "r61": -0.03, "r12": -0.02, "r43": -0.09, "r52": -0.04, "r63": -0.06}, "ions_parts_pm_per_V": {"r41": -0.5, "r61": 0.59, "r12": -0.41, "r43": -0.14, "r52": 0.25, "r63": -0.01}, "refractive_indices_for_light_polarised": {"along b": 1.639, "at θ = 49° from z and φ = 180° from x": 1.645, "at θ = 41° from z and φ = 0° from x": 1.849}}, "structure": {"cell": {"a": 6.55, "b": 7.757, "c": 10.353, "beta": 99.32}, "sites": [["Cd", "2a", 0.0141, 0.0004, 0.4935], ["C", "2a", 0.0299, 0.7918, 0.9763], ["C", "2a", 0.0219, 0.247, 0.903], ["C", "2a", 0.12, 0.2872, 0.1352], ["C", "2a", 0.2216, 0.1964, 0.8919], ["C", "2a", 0.3192, 0.2371, 0.1228], ["C", "2a", 0.3714, 0.1898, 0.0029], ["C", "2a", 0.3964, 0.6041, 0.7204], ["C", "2a", 0.4344, 0.8801, 0.7006], ["O", "2a", 0.1212, 0.6124, 0.3226], ["O", "2a", 0.1305, 0.926, 0.3008], ["O", "2a", 0.3654, 0.7471, 0.1996], ["N", "2a", 0.2447, 0.6598, 0.6324], ["N", "2a", 0.2676, 0.834, 0.6203], ["N", "2a", 0.4815, 0.2391, 0.2333], ["H", "2a", 0.0849, 0.3222, 0.2303], ["H", "2a", 0.1864, 0.8317, 0.97], ["H", "2a", 0.2605, 0.1658, 0.7968], ["H", "2a", 0.4281, 0.4719, 0.7501], ["H", "2a", 0.4983, 1.0087, 0.7141], ["H", "2a", 0.4717, 0.6528, 0.0049], ["S", "2a", 0.1647, 0.7585, 0.2416], ["Cl", "2a", 0.2594, 0.2591, 0.5162]], "relaxed_in": "r²SCAN+rVV10", "starting_structure": "a measured one from the Crystallography Open Database"}, "ground_state": {"method": "r²SCAN+rVV10", "program": "dft", "energy_above_hull_meV_per_atom": 251, "magnetic_order": "none"}, "notes_on_the_results": {"notes": ["The electrons' response keeps r²SCAN's own gap, which is about 4.3 eV on its k-mesh, though a mesh can miss the band edges. The cell is clamped, as above its acoustic resonances, so the part that a piezoelectric strain adds is left out.", "An assumed error of 0.06 eV/Å² in the force constants could change the largest r by about 0.42 pm/V.", "The product n³r is largest for about the same light and field as r.", "An assumed error of 0.06 eV/Å² in the force constants could change the r in the largest n³r over the permittivity by about 0.39 pm/V."]}, "run_times": {"this_property": ["r²SCAN DFPT Raman tensors and χ⁽²⁾ with their ground state (46 atoms, 12 k-points, 48-point k-mesh for the density and further k-points of its own for the field's response): 3.2 min on 16 vCPUs (Intel Xeon).", "r²SCAN+rVV10 finite-difference Γ-point phonons with their ground state (46 atoms, 24 k-points): 26 min on 16 vCPUs (Intel Xeon).", "r²SCAN DFPT permittivity and Born charges with their ground state (46 atoms, 24 k-points, further k-points of its own for the field's response): 65 s on 16 vCPUs (Intel Xeon).", "Together these used 8.1 vCPU-hours."]}}